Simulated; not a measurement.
{"formula": "TiMo2B2", "space_group": "P4/mbm", "property": "Bader charges", "method": {"name": "r²SCAN, with Bader's analysis of the density", "program": "our DFT code", "known_error": "In our tests on over 100 crystals, our DFT code's and VASP's mean charges of an element differed by 0.01 e in the median, and by about 0.3 e at most, in perchlorates, where our DFT code's match a calculation with all the electrons."}, "notes": ["A Bader charge is not an oxidation state: in a salt it's usually smaller, and in an alloy it also counts how the atoms share the space.", "Our own script averages the atoms' charges, and gives any maximum of the density on a bond between two like atoms of a non-metal or metalloid to those atoms.", "Electrons between the atoms, as in an electride, count as an atom's unless the density has a maximum there."], "structure": {"cell": {"a": 5.97, "c": 3.154}, "sites": [["Ti", "2a", 0, 0, 0], ["Mo", "4h", 0.1763, 0.6763, 0.5], ["B", "4g", 0.39, 0.89, 0]], "relaxed_in": "r²SCAN", "starting_structure": "a calculated one, made by putting other elements into a structure from the Materials Project or the Crystallography Open Database and relaxing it with the learned potential PET-OMat"}, "values": {"mean_charges_e": {"Ti": 1.32, "Mo": 0.38, "B": -1.04}, "mean_basin_volumes_Å3": {"Ti": 8.8, "Mo": 14.1, "B": 9.6}}, "ground_state": {"method": "r²SCAN", "program": "our DFT code", "energy_above_hull_meV_per_atom": 5, "magnetic_order": "none"}, "run_times": {"this_property": ["Our DFT code, r²SCAN single point with Bader charges (10 atoms, 784 k-points): 25 s on 4 vCPUs (AMD EPYC)."]}}